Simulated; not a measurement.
{"formula": "CdSO4·H2O", "space_group": "P2_1/c", "property": "point defect", "of": {"defect": "Li on Cd's site"}, "method": {"name": "HSE06 supercell at one k-point, with the atoms held where r²SCAN left them after a search in PBEsol, and corrected for its size", "program": "VASP 6.6.1, with our DFT code for the band gap and the permittivities, and pydefect 0.10.1 for the correction", "known_error": "Only two deep acceptors' levels were checked, which were 0.06 and 0.13 eV deeper than measured; it binds localised holes less deeply than our study in r²SCAN, by up to 2 eV in the widest gaps."}, "notes": ["Charges from +1 to −1 were calculated, in a supercell of 108 atoms whose images lie 10.6 Å apart. There, at one mean-value k-point, away from Γ, VASP relaxed eight defect structures with PBEsol, and then, with r²SCAN, the best at each charge that the defect held. A relaxation stops, often at its first step in the second functional, once it is predicted to gain under 4 meV more in the first or 8 meV in the second, and that gain is counted. One that runs out of steps may have up to 50 meV left. The size correction (after Kumagai and Oba) uses a static permittivity of 6.5 to 7.8 by axis.", "Only the nearest neighbours are listed, so longer bonds may be left out.", "The remaining notes are on the crystal's structure and ground state.", "The gap in r²SCAN is typically 20 to 30% too narrow, by our tests."], "caution": "Some of these results are doubtful; see the notes after them.", "structure": {"cell": {"a": 7.646, "b": 7.438, "c": 8.168, "beta": 122.5}, "sites": [["Cd", "4e", 0.2162, 0.2389, 0.4547], ["H", "4e", 0.2071, 0.5199, 0.6908], ["H", "4e", 0.4267, 0.0696, 0.3003], ["S", "4e", 0.2562, 0.6185, 0.2425], ["O", "4e", 0.1135, 0.7356, 0.6148], ["O", "4e", 0.1328, -0.0001, 0.7885], ["O", "4e", 0.2771, 0.098, 0.235], ["O", "4e", 0.3302, 0.5142, 0.1349], ["O", "4e", 0.4351, 0.6979, 0.4161]], "relaxed_in": "r²SCAN", "starting_structure": "a calculated one from the Materials Project"}, "values": {"host_band_gap_eV": 5.62, "stable_charges": [0, -1], "further_charges_may_be_stable": true, "transition_levels": [{"charges": "0/-1", "above_valence_band_eV": 0.67, "below_conduction_band_eV": 4.96}]}, "ground_state": {"method": "r²SCAN", "program": "our DFT code", "energy_above_hull_meV_per_atom": 0, "magnetic_order": "none"}, "notes_on_the_results": {"notes": ["VASP then ran HSE06 on two of the defect's structures and on the perfect cell, with the atoms held. Those are the states that were stable in r²SCAN or might become so, and the hybrid hasn't tested any other charge. The valence-band top is the perfect cell's highest level, moved by r²SCAN's step from its k-point to the true top, and the gap of 5.6 eV is HSE06's by our DFT code.", "As the Fermi level rises through the gap, the defect's charge goes from 0 to −1. (0/−1) lies 0.67 eV above the valence-band top and 4.96 eV below the conduction-band bottom. No positive state was found to be stable in the gap (but no starting structure put a second hole into the first one's distortion).", "Counting from the valence-band top, the study from r²SCAN's energies, in the same gap, has (0/−1) at 1.75 eV. That study's energy at a charge of 0 isn't plain r²SCAN's, whose self-interaction tends to spread a carrier. The trapped hole's energy is taken from its orbital, as calculated in the same structure without that carrier.", "At a charge of −1, it has 6 O at 2.08 to 2.29 Å, where Cd had 6 O at 2.26 to 2.41 Å. At a charge of 0, with one unpaired electron and 86% of the atoms' spin on two O, it has 5 O at 1.97 to 2.28 Å, where Cd had 6 O at 2.26 to 2.41 Å (of which 1 O is now 2.60 Å away), and lies 0.4 Å off the site.", "With self-interaction taken out, the study in r²SCAN traps a hole 1.75 eV from the valence-band top, at a charge of 0. Methods can differ by half an eV or more on such a carrier, even on one structure.", "HSE06 often makes so wide a gap too narrow, by a few tenths of an eV or, in the widest, by over 2 eV, so levels may lie further from one edge or both than is given, and one just inside the true gap may be missed."]}, "run_times": {"this_property": ["Our DFT code, r²SCAN single point (36 atoms, 3×3×3 k-mesh): 8 s on 4 vCPUs (AMD EPYC).", "Our DFT code, HSE06 single point (36 atoms, 20 k-points): 95 s on 16 vCPUs (AMD EPYC).", "Our DFT code, r²SCAN single point with band energies (36 atoms, 48 k-points, bands at 4 k-points): 8 s on 16 vCPUs (AMD EPYC).", "Our DFT code, r²SCAN DFPT Γ-point phonons, permittivity and Born charges with their ground state (36 atoms, 3×3×3 k-mesh, further k-points of its own for the field's response): 82 s on 16 vCPUs (AMD EPYC).", "pydefect, finite-size charge corrections, 17 runs: 2 to 3 s each on 4 vCPUs, summing to 40 s.", "Its runs, timed or not, include those on the perfect crystal, and the semilocal search for the defect's structures."]}}